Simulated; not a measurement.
{"fragment": "CH2CCCH2CHC", "formula": "C6H5", "face": "Ir(211)", "about": "Part of a network of reactions for the thermal atomic layer deposition of Ir on itself. The slab was cut from the crystal at rev-vdW-DF2's lattice (a = 3.859 Å), and is 8.5 Å thick, with its lowest 50% of atoms held. It has (111) terraces three atoms wide, between (100) steps. In rev-vdW-DF2's tests of this slab with Cl, CO and an adatom, a finer k-mesh than the energies' moved an energy of adsorption by up to 0.008 eV (0.4%), a wider cell (where the site was the same) by 0.009 eV (0.5%), and more held layers by 0.02 eV (1.2%), where the percentages are of those energies' mean size.", "method": "Plane-wave PAW DFT. rev-vdW-DF2 made the structures and vibrations, from starts that learned potentials proposed, and r²SCAN+rVV10, optB88-vdW and RPBE are single points on those structures. optB88-vdW is close kin to rev-vdW-DF2, so their agreement shows little, and RPBE has no dispersion, so it binds large fragments too weakly. A star marks what is adsorbed. Each fragment is alone in its cell on a clean face, where a film that grows is crowded and rough. Energies are electronic, with no zero-point energy unless they say so. The slab is Ir72, with its lowest 36 atoms held, in a cell of 1.09 nm² by 25 Å, with a dipole correction. Its k-mesh is 2×2 shifted for structures and 3×3 shifted for energies, which are extrapolated from a Gaussian smearing of 0.2 eV. Each energy had a search for lower electronic states. rev-vdW-DF2's also tested for a magnet, and the other methods have spin only where it found one. Free molecules and solids were relaxed in rev-vdW-DF2 too, in cells and meshes of their own, and each method has one cutoff for them and the slab. Atoms count as bonded within 1.22 times the sum of their covalent radii plus 0.1 Å, and hollows of different stacking aren't told apart. Wavenumbers are with the slab held still, so by the reduced mass the stretch of a bond to one of its atoms is too low, by up to about half where that atom is much the lighter.", "search": "The learned potential PET-MAD relaxed 112 starts, which were made by docking it at random sites. It then tried 96 changes to the lowest. Another learned potential relaxed 144 more starts. DFT relaxed 5 of the proposed structures.", "known_errors": ["Against 9 binding energies of H, O and small molecules on Ru, Rh and Ir, derived from measurements, the mean absolute error was 0.33 eV (29% of the mean size) in rev-vdW-DF2, 0.49 (43%) in r²SCAN+rVV10, 0.33 (29%) in optB88-vdW and 0.29 (25%) in RPBE. In rev-vdW-DF2, all of them were too strong. RPBE's error is mostly that of NH₃ and two alkanes, which it binds too weakly or not at all. In rev-vdW-DF2, 7 differences between them of over 0.2 eV (0.61 on average) were 25% off, and 100% had the right sign. So rev-vdW-DF2 missed our pass mark (0.2 eV and 25%, with differences under 50% off and 85% right in sign). Trends between faces are barely tested. No measured case had a halogen, a precursor or a large ligand, or was on Mo or a compound.", "A random 75 early fragments were searched again, about three times as hard and from another seed. In rev-vdW-DF2 that found a state over 0.1 eV lower (3% of a mean formation energy) in 6 of them, by at most 0.8 eV. The larger ones among them had had about 50 to 65 starts on PET-MAD, where later ones have 112."], "first_starts_that_became_something_else_on_PET-MAD": {"CH2CCCH2CCH*": 2}, "formation_energy_eV": {"reaction": "6 CH4(g) → CH2CCCH2CHC* + 9.5 H2(g)", "rev-vdW-DF2": 4.8, "r²SCAN+rVV10": 5.25, "optB88-vdW": 5.0, "RPBE": 6.83, "range": "2.03 eV, 37% of their mean size (0.45 eV without RPBE)", "signs": "agree"}, "in_rev-vdW-DF2": {"bonded": "C to 3 Ir; C to 1 Ir (×2); C to 2 Ir (×2)", "bonds_to_the_slab_Å": {"C1–Ir(s)": [1.94, 2.02, 2.16], "C2–Ir(s)": [2.25], "C7–Ir(s)": [2.04, 2.22], "C8–Ir(s)": [2.06, 2.14], "C9–Ir(s)": [2.2]}, "own_bonds_Å": {"C1–C2": 1.43, "C2–C4": 1.51, "C4–C7": 1.51, "C7–C8": 1.4, "C8–C9": 1.41}, "bader_charge_e": -0.59, "bader_charges_e": {"C1": -0.39, "C2": -0.06, "C4": 0.07, "C7": -0.15, "C8": -0.28, "C9": -0.05}, "work_function_eV": {"clean": 5.53, "with_it": 4.78}, "d_band_centre_of_the_bonded_atoms_when_clean_eV": -2.05, "largest_move_of_a_slab_atom_Å": 0.21, "wavenumbers_cm-1": "134 194 235 286 296 302 371 391 450 476 574 629 696 719 828 852 894 937 969 999 1079 1138 1153 1232 1331 1402 1404 1531 2900 2971 3013 3039 3101", "poses_and_their_eV_above_it_on_the_structures_mesh": [["C to 3 Ir; C to 1 Ir (×2); C to 2 Ir (×2)", 0.0], ["C to 3 Ir; C to 1 Ir (×2); C to 2 Ir (×2)", 0.04], ["C to 3 Ir; C to 1 Ir (×2); C to 2 Ir (×2)", 0.2], ["C to 2 Ir (×3); C to 1 Ir (×2)", 0.32], ["C to 2 Ir (×3); C to 1 Ir", 0.59]], "structure_Å": "C1 0.00 0.00 1.05; C2 -0.98 -0.89 1.57; H3 -0.68 -1.86 2.00; C4 -2.20 -0.20 2.13; H5 -3.09 -0.85 2.08; H6 -2.04 0.08 3.19; C7 -2.41 1.03 1.27; C8 -2.08 2.36 1.59; C9 -2.36 3.56 2.26; H10 -1.55 4.25 2.50; H11 -3.25 3.62 2.89; Ir(s) -0.93 -0.92 -0.67; Ir(s) -0.61 1.72 0.17; Ir(s) 1.68 -0.04 0.08; Ir(s) -3.09 0.88 -0.65; Ir(s) -2.74 3.60 0.09"}, "run_times": ["a search for a fragment's poses with the learned potential PET-MAD (83 atoms): 486 s on 16 vCPUs (Intel Xeon).", "relaxations with a learned potential, and not DFT (83 atoms): 35 s on one shared H100.", "rev-vdW-DF2 relaxation of a slab, 6 runs (72 to 83 atoms): 37 to 373 s each on 16 vCPUs (AMD EPYC, Intel Xeon).", "rev-vdW-DF2 single point on a slab, with a search for lower electronic states, 3 runs (72 to 83 atoms): 23 to 347 s each on 16 vCPUs (AMD EPYC).", "r²SCAN+rVV10 single point on a slab, with a search for lower electronic states, 2 runs (72 to 83 atoms): 120 to 204 s each on 16 vCPUs (AMD EPYC).", "optB88-vdW single point on a slab, with a search for lower electronic states, 2 runs (72 to 83 atoms): 48 to 50 s each on 16 vCPUs (AMD EPYC).", "RPBE single point on a slab, with a search for lower electronic states, 2 runs (72 to 83 atoms): 37 to 57 s each on 16 vCPUs (AMD EPYC).", "rev-vdW-DF2 force constants of an adsorbate by finite differences in the DFT code, 2 runs (83 atoms): 820 to 824 s each on 16 vCPUs (AMD EPYC)."]}